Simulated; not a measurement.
{"formula": "Rb2NaI3", "space_group": "Immm", "property": "Bader charges", "method": {"name": "r²SCAN+rVV10, with Bader's analysis of the density", "program": "our DFT code", "known_error": "In our tests on over 100 crystals, our DFT code's and VASP's mean charges of an element differed by 0.01 e in the median, and by about 0.3 e at most, in perchlorates, where our DFT code's match a calculation with all the electrons."}, "notes": ["A Bader charge is not an oxidation state: in a salt it's usually smaller, and in an alloy it also counts how the atoms share the space.", "Our own script averages the atoms' charges, and gives any maximum of the density on a bond between two like atoms of a non-metal or metalloid to those atoms.", "The values leave out spin–orbit coupling.", "The remaining notes are on the crystal's structure and ground state.", "The gap of a halide in r²SCAN+rVV10 is typically 25 to 35% too narrow, by our tests.", "With spin–orbit coupling a gap in r²SCAN+rVV10 is usually too narrow, so it needn't be nearer the real one than the gap without."], "structure": {"cell": {"a": 4.866, "b": 7.101, "c": 15.023}, "sites": [["Rb", "4i", 0, 0, 0.3272], ["Na", "2a", 0, 0, 0], ["I", "2d", 0.5, 0, 0.5], ["I", "4j", 0.5, 0, 0.1453]], "relaxed_in": "r²SCAN+rVV10", "starting_structure": "a calculated one from the Alexandria database"}, "values": {"mean_charges_e": {"Rb": 0.81, "Na": 0.88, "I": -0.84}, "mean_basin_volumes_Å3": {"Rb": 29.8, "Na": 11.4, "I": 62.2}}, "ground_state": {"method": "r²SCAN+rVV10", "program": "our DFT code", "energy_above_hull_meV_per_atom": 28, "magnetic_order": "none"}, "run_times": {"this_property": ["Our DFT code, r²SCAN+rVV10 single point with Bader charges (6 atoms, 144 k-points): 12 s on 4 vCPUs (Intel Xeon)."]}}